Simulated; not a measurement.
{"formula": "MoBe2", "space_group": "P6_3/mmc", "property": "surface energy and work function", "of": {"face": "(0 0 0 1)", "terminations": ["3 Be, with Mo at 1.37 Å beneath it as cut", "Mo, with Be at 0.45 Å beneath it as cut"]}, "method": {"name": "r²SCAN on a slab", "program": "dft", "known_error": "In our r²SCAN tests, work functions were 0.2 eV too low on average and up to 0.7 (37 faces of 16 crystals), and five elements' mean surface energies within 21% of measurement; compounds' are untested."}, "notes": ["The surface stress is rough: in our test on one face of a metal, it went from 0.8 to 1.9 N/m with the mesh and the thickness.", "The cut breaks 52.8 Mo–Be (2.60 to 2.61 Å), 17.6 Be–Be (2.24 Å) and 5.9 Mo–Mo (2.74 Å) bonds per nm², for the two new faces together.", "The slab's two sides differ, so its energy and stress are their means, and any pair of numbers is in the order of the terminations.", "The slab is bare and stoichiometric. A learned potential (PET-OMat) chose its cut and starting positions, from which r²SCAN relaxed it, with its middle held. A reconstruction may have been missed, and no other thickness was tried."], "structure": {"cell": {"a": 4.437, "c": 7.291}, "sites": [["Mo", "4f", "1/3", "2/3", 0.0623], ["Be", "2a", 0, 0, 0], ["Be", "6h", 0.8303, 0.6606, 0.25]], "relaxed_in": "r²SCAN", "starting_structure": "a calculated one from the Materials Project", "slab": {"atoms": 24, "thickness_A": 14.6, "surface_cell": {"a": 4.44, "b": 4.44, "gamma": 120.0}}}, "values": {"mean_surface_energy_J_per_m2": 2.97, "work_function_eV": [4.88, 4.08], "mean_tensile_surface_stress_averaged_over_directions_N_per_m": 1.9, "outer_atoms_move_out_from_slab_middle_A": [{"Be": -0.16}, {"Mo": -0.1}]}, "ground_state": {"method": "r²SCAN", "program": "dft", "energy_above_hull_meV_per_atom": 0, "magnetic_order": "none"}, "run_times": {"this_property": ["The learned potential PET-OMat, first guess at the structure, which DFT may not use (12 atoms): 7 s on 4 vCPUs (Intel Xeon).", "The learned potential PET-OMat, screening and relaxations of candidate slabs, 3 runs (at most 112 atoms): from 53 s (1 face) to 2.7 min (12 faces) on 16 vCPUs, summing to 5.1 min.", "r²SCAN relaxation in a fixed cell, 6 runs (cell with vacuum): from 12 s (24 atoms, 81 k-points, 5 steps) to 1.7 min (72 atoms, 25 k-points, 5 steps) on 16 vCPUs (AMD EPYC), summing to 4.3 min.", "r²SCAN single point, 9 runs: from 12 s (24 atoms, 169 k-points, cell with vacuum) to 1.9 min (72 atoms, 49 k-points, cell with vacuum) on 16 vCPUs (AMD EPYC), summing to 6.8 min.", "r²SCAN single point, 2 runs (12 atoms): 12 s (1,521 k-points) and 46 s (1,768 k-points) on 4 vCPUs (AMD EPYC).", "Together these used 4.4 vCPU-hours.", "These runs were for 6 cuts of its faces together."]}}